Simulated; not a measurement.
{"material": "amorphous SiO₂/largely crystalline HfO₂ with an oxide layer of 50% Ta and 50% Tl", "family": "dipole layers between amorphous silica and largely crystalline hafnia", "design": {"dopant": "Tl", "codopant": "Ta", "share": 50}, "added_cations_1e14_per_cm2": {"Ta": 3.63, "Tl": 3.63}, "method": "Learned potentials made this structure. NEP89 quenched the two films, and PET-MAD relaxed them, and then, with every mass set to 25 u, melted the middle of the stack at 5000 K, held it at 3200 K for 4.5 ps, cooled it to 1400 K in 9 ps and then to 100 K, and relaxed it. r²SCAN at 500 eV (PAW, Γ point, dipole correction) then relaxed it for up to 12 steps, towards 0.12 eV/Å. Atoms tagged 0 stayed where the potentials put them, and those tagged 2 moved as one body. The undoped stacks' and crystalline oxides' values were calculated beforehand in the DFT code, with the same PAW files. A threshold shift is the vacuum step of a blank, which is the same stack with a layer of HfO₂, less this stack's.", "check_against_measurements": "This method missed its check: for six elements, differences between mean shifts were 0.32 V off, where 0.25 was allowed and predicting no change gives 0.44. That supports a large change's direction, and not its size. The other quantities are unchecked. No measured shift was compared for Tl.", "limits": "There is no silicon channel, gate metal or fixed charge, and the layer was put at the interface by hand. The potentials have no explicit long-range electrostatics. PET-MAD's energies favour large dipoles more than r²SCAN's do, so it probably exaggerates differences between layers. The slab's free faces can set its gap. The melt's height is fixed by an assumed volume for each oxide, which the added thickness mostly repeats.", "note": "This is one small glass. Its step scatters from glass to glass by 0.6 to 1.2 V, depending on the layer, so only the mean of many is a prediction. A state's shares are as the DFT code divides it among the atoms, and another division would give other shares.", "zero_of_the_shifts": "The blank only adds HfO₂ to HfO₂, which should shift nothing, yet its vacuum step lies 0.26 ± 0.05 V from that of the stack with no layer, for an unknown cause. So the zero of these shifts is unsure by about that much, and those from the blank were mostly more negative than the measured ones.", "threshold_shift_of_all_cells_V": {"mean": -0.627, "standard_error": 0.073, "cells": 128, "mean_from_the_stack_with_no_layer": -0.362}, "r2SCAN": {"vacuum_step_hafnia_less_silica_eV": -1.128, "slab_gap_eV": 3.993, "highest_filled_state_shares": {"O": 0.62, "Si": 0.0, "Hf": 0.03, "Ta": 0.02, "Tl": 0.33}, "lowest_empty_state_shares": {"O": 0.33, "Si": 0.01, "Hf": 0.05, "Ta": 0.03, "Tl": 0.58}, "threshold_shift_V": -0.431, "largest_force_left_eV_per_angstrom": 0.064, "dopants": {"Ta": {"effective_coordination_number": 4.44, "oxygen_bond_angstrom": 1.905, "share_of_its_oxygens_on_Si": 0.12, "share_of_its_oxygens_on_Hf": 0.59}, "Tl": {"effective_coordination_number": 3.89, "oxygen_bond_angstrom": 2.677, "share_of_its_oxygens_on_Si": 0.16, "share_of_its_oxygens_on_Hf": 0.63}}, "Si_O_Si_bridges": 47, "oxygens_on_one_Si": 2, "O_O_bonds": 0}, "structure_from_the_learned_potentials": {"cell_angstrom": [10.5, 10.5, 30.0], "elements": "O O Si O O O O Si Si O O Si O O O Si O O Si Si Si O O Si O O O Si O O Si Si O O O O O Si Si O O O Si Si O O Si O O Si O O O O O O O O O Si O Si Si O O O O Si Si O O Si O Hf O Hf O Hf Hf O O Hf Hf O O O O Hf O O O O O O O Hf O Hf O Hf O Hf O O Hf O O Hf O O O Hf O Hf O O O O O Hf O O O Hf O O O O Hf Hf O Hf Hf Hf O O O Hf O O O O O Hf O Ta Ta O O Tl Tl O Ta Ta O O O O O O O Tl Tl O", "tags": "01110100010100111001001000001100110001001010111011101010000110101111011111221112112122221122211211111212211122222222111112111212122112122221122211111111111111111111", "positions_angstrom": [[2.293, 9.936, 7.435], [8.04, 0.525, 9.997], [5.155, 7.534, 12.337], [2.965, 5.403, 10.894], [10.026, 10.475, 7.64], [9.477, 6.985, 12.411], [7.614, 9.796, 6.332], [3.198, 8.731, 6.841], [0.568, 2.601, 8.908], [3.966, 1.204, 12.684], [9.346, 1.275, 5.544], [4.387, 10.359, 11.834], [1.461, 1.271, 8.916], [9.196, 4.045, 5.675], [5.619, 3.241, 12.703], [6.27, 6.23, 10.009], [10.172, 9.936, 14.492], [6.15, 9.936, 8.487], [1.002, 10.329, 8.335], [6.787, 3.911, 11.806], [3.392, 6.002, 7.717], [3.493, 7.612, 7.994], [7.754, 4.942, 12.616], [0.441, 7.893, 6.041], [5.853, 1.203, 6.526], [0.282, 7.858, 7.682], [1.754, 5.787, 7.784], [6.083, 5.442, 6.983], [7.762, 6.636, 10.528], [5.655, 0.297, 10.959], [0.398, 6.431, 8.493], [9.341, 2.633, 6.464], [5.998, 4.765, 10.665], [3.761, 2.908, 10.693], [2.081, 8.043, 5.769], [0.166, 2.857, 7.366], [4.703, 9.292, 6.359], [3.028, 4.132, 9.918], [6.062, 10.117, 6.871], [10.09, 9.16, 5.459], [3.17, 3.899, 13.033], [6.029, 2.026, 8.986], [2.871, 5.438, 12.499], [9.2, 10.286, 6.235], [0.849, 9.516, 9.743], [1.524, 3.754, 9.495], [1.646, 9.653, 11.142], [9.614, 5.577, 7.897], [1.383, 0.365, 12.176], [4.117, 2.771, 12.28], [9.863, 2.429, 9.952], [6.267, 6.156, 8.426], [10.114, 3.509, 16.972], [4.55, 5.86, 6.516], [3.232, 9.804, 10.844], [10.116, 6.56, 5.529], [7.469, 5.895, 6.209], [5.995, 3.833, 6.986], [8.076, 2.392, 7.444], [6.468, 0.568, 9.613], [4.791, 9.064, 12.746], [9.087, 5.544, 6.32], [8.8, 1.659, 10.89], [3.85, 4.76, 8.687], [1.245, 8.291, 11.916], [1.317, 5.887, 12.708], [5.24, 7.29, 10.709], [0.469, 6.897, 11.727], [6.465, 2.39, 7.469], [7.674, 2.76, 11.201], [0.38, 6.527, 10.117], [7.966, 6.482, 12.134], [6.171, 1.835, 20.363], [8.003, 0.712, 20.405], [4.665, 0.544, 22.531], [8.157, 1.806, 24.11], [1.678, 10.405, 18.561], [1.385, 6.034, 20.401], [2.851, 3.19, 19.204], [6.403, 2.957, 24.539], [4.793, 0.792, 15.978], [6.531, 8.544, 19.214], [9.903, 4.392, 23.008], [9.366, 1.069, 12.263], [4.664, 5.794, 22.526], [9.91, 0.516, 24.484], [1.154, 0.55, 22.527], [4.659, 7.054, 24.107], [0.767, 2.422, 19.624], [6.459, 4.623, 20.86], [9.913, 8.207, 24.537], [8.16, 8.522, 22.724], [4.662, 8.521, 22.719], [6.458, 9.849, 20.904], [3.157, 7.126, 20.47], [4.658, 1.806, 24.11], [1.89, 4.601, 15.364], [4.736, 5.875, 20.291], [6.1, 8.981, 17.07], [6.602, 3.356, 19.1], [4.577, 9.31, 19.213], [1.155, 1.807, 24.109], [8.365, 7.683, 19.336], [1.154, 3.274, 22.717], [1.156, 7.057, 24.104], [2.761, 9.806, 20.884], [6.29, 7.152, 20.773], [9.945, 3.791, 18.935], [6.414, 0.516, 24.482], [4.657, 3.268, 22.715], [2.906, 5.764, 24.469], [9.91, 9.644, 23.011], [8.153, 5.8, 22.527], [2.906, 4.387, 23.005], [8.154, 3.273, 22.719], [1.148, 5.797, 22.524], [8.558, 2.457, 19.645], [2.951, 4.61, 20.857], [6.682, 2.347, 17.409], [3.024, 0.689, 16.863], [0.837, 7.693, 19.462], [2.907, 8.204, 24.535], [2.974, 1.855, 20.726], [4.546, 0.536, 20.345], [9.924, 5.059, 20.732], [6.408, 5.764, 24.483], [8.074, 4.824, 18.79], [6.407, 8.206, 24.541], [2.616, 8.586, 19.032], [6.413, 9.64, 23.013], [8.165, 0.549, 22.528], [1.218, 0.666, 20.415], [8.022, 6.059, 20.414], [6.406, 4.391, 23.01], [10.392, 2.656, 14.279], [9.905, 2.958, 24.537], [2.907, 0.515, 24.478], [8.159, 7.054, 24.111], [2.906, 2.956, 24.535], [4.683, 4.2, 18.95], [9.858, 10.331, 20.738], [1.159, 8.524, 22.713], [9.904, 5.766, 24.479], [2.91, 9.64, 23.01], [1.314, 4.785, 18.838], [1.003, 3.079, 15.787], [0.246, 0.867, 13.632], [6.715, 7.286, 12.847], [2.27, 2.629, 17.276], [9.835, 9.108, 17.851], [8.224, 8.547, 14.985], [7.484, 10.405, 18.605], [4.585, 7.679, 16.942], [6.473, 0.531, 16.838], [5.534, 6.824, 18.45], [3.231, 9.162, 16.868], [1.732, 1.217, 15.241], [3.046, 6.908, 17.83], [4.843, 6.691, 15.492], [4.029, 6.502, 12.936], [7.656, 0.373, 15.544], [1.045, 6.602, 16.312], [4.707, 4.196, 15.629], [4.085, 1.428, 18.537]]}, "structure_after_r2SCAN": {"cell_angstrom": [10.5, 10.5, 30.0], "elements": "O O Si O O O O Si Si O O Si O O O Si O O Si Si Si O O Si O O O Si O O Si Si O O O O O Si Si O O O Si Si O O Si O O Si O O O O O O O O O Si O Si Si O O O O Si Si O O Si O Hf O Hf O Hf Hf O O Hf Hf O O O O Hf O O O O O O O Hf O Hf O Hf O Hf O O Hf O O Hf O O O Hf O Hf O O O O O Hf O O O Hf O O O O Hf Hf O Hf Hf Hf O O O Hf O O O O O Hf O Ta Ta O O Tl Tl O Ta Ta O O O O O O O Tl Tl O", "tags": "01110100010100111001001000001100110001001010111011101010000110101111011111221112112122221122211211111212211122222222111112111212122112122221122211111111111111111111", "positions_angstrom": [[2.293, 9.936, 7.435], [8.008, 0.537, 10.01], [5.117, 7.541, 12.328], [2.97, 5.409, 10.878], [10.026, 10.475, 7.64], [9.443, 7.007, 12.408], [7.614, 9.796, 6.332], [3.198, 8.731, 6.841], [0.568, 2.601, 8.908], [3.953, 1.222, 12.709], [9.346, 1.275, 5.544], [4.34, 10.381, 11.846], [1.461, 1.271, 8.916], [9.196, 4.045, 5.675], [5.584, 3.278, 12.713], [6.242, 6.255, 10.011], [9.95, 10.198, 14.598], [6.15, 9.936, 8.487], [1.002, 10.329, 8.335], [6.746, 3.943, 11.805], [3.392, 6.002, 7.717], [3.493, 7.612, 7.994], [7.723, 4.966, 12.609], [0.441, 7.893, 6.041], [5.853, 1.203, 6.526], [0.282, 7.858, 7.682], [1.754, 5.787, 7.784], [6.083, 5.442, 6.983], [7.726, 6.671, 10.534], [5.603, 0.287, 10.948], [0.398, 6.431, 8.493], [9.341, 2.633, 6.464], [5.96, 4.795, 10.663], [3.744, 2.909, 10.712], [2.081, 8.043, 5.769], [0.166, 2.857, 7.366], [4.703, 9.292, 6.359], [3.026, 4.129, 9.917], [6.062, 10.117, 6.871], [10.09, 9.16, 5.459], [3.108, 3.913, 13.036], [6.029, 2.026, 8.986], [2.836, 5.449, 12.475], [9.2, 10.286, 6.235], [0.813, 9.557, 9.764], [1.521, 3.754, 9.496], [1.56, 9.718, 11.198], [9.614, 5.577, 7.897], [1.267, 0.397, 12.269], [4.087, 2.791, 12.306], [9.84, 2.444, 9.927], [6.267, 6.156, 8.426], [9.707, 3.988, 16.912], [4.55, 5.86, 6.516], [3.144, 9.875, 10.891], [10.116, 6.56, 5.529], [7.469, 5.895, 6.209], [5.995, 3.833, 6.986], [8.076, 2.392, 7.444], [6.441, 0.567, 9.619], [4.746, 9.072, 12.739], [9.087, 5.544, 6.32], [8.75, 1.71, 10.862], [3.85, 4.76, 8.687], [1.187, 8.324, 11.932], [1.287, 5.897, 12.646], [5.202, 7.315, 10.699], [0.428, 6.927, 11.715], [6.465, 2.39, 7.469], [7.621, 2.813, 11.144], [0.353, 6.543, 10.109], [7.934, 6.508, 12.138], [5.742, 2.405, 20.376], [7.571, 1.284, 20.398], [4.205, 1.15, 22.52], [7.697, 2.411, 24.098], [1.27, 10.968, 18.562], [0.918, 6.588, 20.386], [2.396, 3.754, 19.182], [5.943, 3.562, 24.527], [4.42, 1.292, 16.006], [6.089, 9.1, 19.232], [9.443, 4.997, 22.996], [9.289, 1.146, 12.25], [4.204, 6.399, 22.514], [9.45, 1.121, 24.473], [0.693, 1.155, 22.515], [4.199, 7.659, 24.096], [0.318, 2.992, 19.596], [5.999, 5.193, 20.836], [9.452, 8.812, 24.526], [7.7, 9.127, 22.712], [4.202, 9.126, 22.707], [6.011, 10.429, 20.893], [2.701, 7.697, 20.482], [4.198, 2.412, 24.099], [1.472, 4.947, 15.238], [4.277, 6.448, 20.28], [5.695, 9.495, 17.07], [6.139, 3.895, 19.085], [4.139, 9.902, 19.197], [0.694, 2.412, 24.097], [7.91, 8.213, 19.318], [0.694, 3.879, 22.706], [0.696, 7.662, 24.092], [2.319, 10.39, 20.879], [5.838, 7.721, 20.777], [9.494, 4.34, 18.868], [5.953, 1.121, 24.47], [4.196, 3.873, 22.704], [2.446, 6.37, 24.458], [9.45, 10.249, 22.999], [7.692, 6.405, 22.515], [2.445, 4.992, 22.993], [7.694, 3.878, 22.708], [0.688, 6.402, 22.512], [8.118, 3.011, 19.616], [2.481, 5.184, 20.83], [6.275, 2.872, 17.4], [2.661, 1.192, 16.917], [0.394, 8.263, 19.471], [2.447, 8.809, 24.524], [2.518, 2.434, 20.709], [4.109, 1.112, 20.347], [9.469, 5.621, 20.704], [5.947, 6.37, 24.472], [7.618, 5.359, 18.761], [5.947, 8.811, 24.529], [2.182, 9.13, 19.042], [5.952, 10.245, 23.001], [7.705, 1.154, 22.517], [0.771, 1.244, 20.403], [7.563, 6.596, 20.393], [5.945, 4.996, 22.998], [10.071, 2.848, 14.221], [9.444, 3.563, 24.526], [2.447, 1.12, 24.466], [7.698, 7.659, 24.1], [2.446, 3.561, 24.524], [4.229, 4.765, 18.932], [9.415, 10.901, 20.731], [0.699, 9.129, 22.702], [9.443, 6.371, 24.468], [2.45, 10.245, 22.999], [0.846, 5.362, 18.79], [0.585, 3.463, 15.733], [0.106, 1.053, 13.682], [6.671, 7.299, 12.85], [1.832, 3.116, 17.256], [9.41, 9.569, 17.824], [7.779, 9.034, 14.906], [7.081, 10.945, 18.6], [4.16, 8.204, 16.95], [6.112, 1.047, 16.829], [5.101, 7.372, 18.473], [2.8, 9.667, 16.871], [1.459, 1.606, 15.243], [2.629, 7.433, 17.867], [4.374, 7.189, 15.515], [4.018, 6.481, 12.931], [7.289, 0.872, 15.528], [0.685, 6.986, 16.303], [4.306, 4.652, 15.73], [3.686, 2.029, 18.555]]}, "run_times": ["melt and quench of 2 cells with the learned potential PET-MAD, 64 runs (164 atoms): 2,117 to 5,622 s each on 4 vCPUs (AMD EPYC, Intel Xeon).", "r²SCAN relaxation, 128 runs (164 atoms): 115 to 777 s each on 16 vCPUs (AMD EPYC, Intel Xeon).", "HSE06 single point, 4 runs (164 atoms): 643 to 810 s each on 16 vCPUs (AMD EPYC)."]}